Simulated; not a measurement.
{"formula": "C6H10N8S2", "space_group": "C2/c", "property": "orbital make-up of the electronic states", "method": {"name": "r²SCAN+rVV10, with Löwdin's projections of the states", "program": "our DFT code", "known_error": "In our tests on 61 crystals, our DFT code and VASP agreed within 0.05 eV on a centre and 1 point on a share nine times in ten, but another choice of orbitals often changes a share by 10 to 60% of itself, and typically moves a centre by 0.1 eV, or by 0.3 for an early metal's d and 0.7 for a metal's p."}, "notes": ["Our DFT code projects the states on free atoms' orbitals, made orthogonal by Löwdin's method, and our own script averages over energy, so counts and shares are approximate.", "A shell's centre is the mean energy of the middle 80% of its filled states, over all its element's atoms, and its marks are the means around their 10% and 90% points. Its count includes its share of the bonds, so a formally empty shell has one too.", "Energies are from the valence-band top, and states are counted down to −12 eV. A shell may have gaps between its marks, so its centre is a mean and needn't be a level. Weight in a distant band can pull a mark far out, and the centre too.", "The shares of the highest filled and the lowest empty state are means over any states that are degenerate with them. Those within 0.3 eV can differ, since a flatter band nearby can outweigh that state.", "The rest of the states lies in shells that aren't named, such as most elements' outer s, or in no orbital, as between the atoms.", "The remaining notes are on the crystal's structure and ground state.", "In a crystal of molecules, the gap in r²SCAN+rVV10 was typically 35 to 45% narrower than by G₀W₀ in our tests."], "caution": "Some of these results are doubtful; see the notes after them.", "structure": {"cell": {"a": 8.391, "b": 13.646, "c": 9.202, "beta": 91.56}, "sites": [["C", "8f", 0.0112, 0.1392, 0.0168], ["C", "8f", 0.0685, 0.4616, 0.1977], ["C", "8f", 0.2047, 0.1563, 0.6788], ["H", "8f", 0.061, 0.0906, 0.4176], ["H", "8f", 0.0665, 0.4725, 0.6308], ["H", "8f", 0.0686, 0.3969, 0.1284], ["H", "8f", 0.0713, 0.1929, 0.0864], ["H", "8f", 0.0984, 0.0968, 0.9576], ["N", "8f", 0.0921, 0.2899, 0.5961], ["N", "8f", 0.0927, 0.1914, 0.5848], ["N", "8f", 0.1996, 0.3122, 0.6933], ["N", "8f", 0.2276, 0.2686, 0.2521], ["S", "8f", 0.2409, 0.0323, 0.7023]], "relaxed_in": "r²SCAN+rVV10", "starting_structure": "a measured one from the Crystallography Open Database"}, "values": {"filled_shells": {"C 2p": {"electrons_per_atom": 2.8, "centre_eV": -5.35, "lower_mark_eV": -9.3, "upper_mark_eV": -2.5}, "H 1s": {"electrons_per_atom": 0.7, "centre_eV": -5.39, "lower_mark_eV": -9.4, "upper_mark_eV": -2.6}, "N 2p": {"electrons_per_atom": 3.1, "centre_eV": -4.4, "lower_mark_eV": -10.2, "upper_mark_eV": -1.3}, "S 3p": {"electrons_per_atom": 3.9, "centre_eV": -2.87, "lower_mark_eV": -6.8, "upper_mark_eV": -0.2}}, "shares_within_0.3_eV_of_the_valence_band_top_percent": {"S 3p": 60, "N 2p": 30, "C 2p": 7, "H 1s": 2, "the rest": 2}, "shares_within_0.3_eV_of_the_conduction_band_bottom_percent": {"N 2p": 78, "C 2p": 12, "H 1s": 3, "S 3p": 2, "the rest": 6}, "shares_of_the_highest_filled_state_percent": {"S 3p": 58, "N 2p": 32, "C 2p": 7, "H 1s": 2, "the rest": 2}, "shares_of_the_lowest_empty_state_percent": {"N 2p": 75, "C 2p": 14, "H 1s": 3, "S 3p": 1, "the rest": 7}}, "ground_state": {"method": "r²SCAN+rVV10", "program": "our DFT code", "energy_above_hull_meV_per_atom": 294, "magnetic_order": "none"}, "notes_on_the_results": {"notes": ["What a shell has below the lowest energy that is counted, as in the 2s bands of N, O and F, is left out, so its count can be short. That limit may run through a band here, so the marks and centres of N 2p may depend on it.", "The remaining notes are on the crystal's structure and ground state.", "Its volume ends 7% smaller than in the measured structure from which it began. The calculation leaves out thermal and zero-point expansion.", "The crystal's relaxation began in space group P-1 with 52 atoms in the primitive cell, and ended within 0.03 Å of the higher symmetry of space group C2/c."]}, "run_times": {"this_property": ["Our DFT code, r²SCAN+rVV10 single point with density of states (52 atoms, 48 k-points, 384-point k-mesh for the density of states): 1.9 min on 16 vCPUs (AMD EPYC)."]}}